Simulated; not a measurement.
{"formula": "VAu2", "space_group": "Immm", "property": "relaxed structure and ground state", "method": {"name": "rVV10", "program": "VASP 6.6.1", "in_general": "The crystal is relaxed with density functional theory in VASP, a plane-wave PAW code, using rVV10, a nonlocal van der Waals functional, with spin. DFT starts from a learned potential's guess (PET-MAD or PET-OMat) where that lies near the starting structure, and from the starting structure too where the guess goes far. A few collinear magnetic orders are tried wherever a moment survives, and the relaxation keeps the starting symmetry unless such an order lowers it. All this is at 0 K, for perfectly ordered crystals, without zero-point energy, spin–orbit coupling or a Hubbard U. VASP gives the energies, forces and stresses, and our own optimiser moves the atoms and the cell, with the stress corrected for the finite cutoff.", "caveats": ["This functional's exchange is a GGA's, which makes a magnetic insulator's gap far too narrow, or closes it. In our test rev-vdW-DF2 gave NiCl₂ 1.0 eV, where HSE06 gave 4.2.", "It is sometimes given in Amm2, a subgroup of this structure's Cmcm."]}, "notes": ["This functional's exchange is a GGA's, which makes a magnetic insulator's gap far too narrow, or closes it. In our test rev-vdW-DF2 gave NiCl₂ 1.0 eV, where HSE06 gave 4.2."], "caution": "Some of these results are doubtful; see the notes after them.", "structure": {"cell": {"a": 3.19, "b": 3.74, "c": 8.659}, "sites": [["V", "2a", 0, 0, 0], ["Au", "4i", 0, 0, 0.3371]], "relaxed_in": "rVV10", "starting_structure": "a measured one from the Crystallography Open Database", "before_relaxation": {"space_group": "Cmcm", "cell": {"a": 8.482, "b": 4.81, "c": 4.684}, "sites": [["V", "4c", 0, 0.22, 0.25], ["Au", "8g", 0.17, 0.72, 0.25]]}}, "values": {"volume_Å3_per_atom": 17.22, "density_g_per_cm3": 14.3, "formation_energy_eV_per_atom": 0.005, "band_gap_eV": 0.0, "magnetic_order": "antiferromagnetic", "net_spin_moment_μB_per_formula_unit": 0.0, "largest_atomic_spin_moment_μB": 1.92}, "measured": ["The calculation began from the structure of COD 1510476 (Zeitschrift für Metallkunde 53, 433, 1962)."], "notes_on_the_results": {"notes": ["Relaxed VAu₂: space group Immm, 3 atoms in the primitive cell, 17.22 Å³ per atom, 14.30 g/cm³", "The crystal began in space group Cmcm with 6 atoms in the primitive cell, and ended within 0.03 Å of this higher symmetry.", "Neighbours: V has 10 Au (8 at 2.83 and 2 at 2.92 Å) and 2 V at 3.19 Å [cuboctahedron]. Au has 7 Au (1 at 2.82, 4 at 2.88 and 2 at 3.19 Å) and 5 V (4 at 2.83 and 1 at 2.92 Å) [cuboctahedron].", "DFT ends in this structure both from the starting structure and from a learned potential's guess.", "Formation energy: 0.005 eV per atom, from bcc V (space group Im-3m) and fcc Au (space group Fm-3m).", "Magnetism: antiferromagnetic, with no net moment. Spins are opposed in all of the V–V pairs at 3.19 Å and in none at 3.74 Å. The spins form alternating (101) layers, 3.0 Å apart. The moments within atomic spheres, whose radii are about 0.4 of each atom's shortest bond and so grow with it, are V ±1.92 μB.", "This is the lowest state found from ten collinear starts. On the structure relaxed from parallel spins, rougher runs with fewer k-points give the states these energies in meV per V, by the share of V–V pairs that are opposed: this order (half at 3.42 Å, half at 3.45 Å, all at 4.86 Å and half at 5.01 Å), −80; none at 3.42 Å, none at 3.45 Å, none at 4.86 Å and all at 5.01 Å, −68; half at 3.42 Å, half at 3.45 Å, half at 4.86 Å and 3/4 at 5.01 Å, −61; half at 3.42 Å, half at 3.45 Å, half at 4.86 Å and 1/4 at 5.01 Å, −56; all at 3.42 Å, none at 3.45 Å, half at 4.86 Å and half at 5.01 Å, −54; parallel, 0. With each relaxed and with the full k-points, this state lies 96 meV per V below parallel spins. The list leaves out further states, from −54 up.", "By our own fit to the orders' energies, the couplings compete. So a non-collinear order, which this search leaves out, may be lower.", "Band gap (rVV10): none, so it is a metal. The density of states at the Fermi level, averaged over about 0.1 eV, is 0.79 per eV per atom."], "on_the_method": {"caveats": ["By our own fit to the orders' energies, the couplings compete. So a non-collinear order, which this search leaves out, may be lower."]}}, "run_times": {"this_calculation": ["VASP, rVV10 single point, 16 runs: from 41 s (6 atoms, 60 k-points, spin-polarised, light settings) to 10 min (12 atoms, 128 k-points, spin-polarised, light settings) on 16 vCPUs, summing to 80 min.", "The learned potential PET-OMat, finite-difference Hessian to precondition DFT's relaxation, 10 runs: from 6 s (6 atoms) to 9 s (12 atoms) on 4 vCPUs, summing to 81 s.", "VASP, rVV10 relaxation, 10 runs (spin-polarised): from 5.7 min (6 atoms, 200 k-points, 3 steps) to 74 min (12 atoms, 240 k-points, 3 steps) on 16 vCPUs, summing to 3.8 h.", "VASP, rVV10 single point with band energies (6 atoms, 480 k-points, bands at 588 k-points, spin-polarised): 17 min on 16 vCPUs (Intel Xeon).", "Together these used 87 vCPU-hours."]}}